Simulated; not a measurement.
{"title": "CH₃F breaking its C–F bond, on bare monoclinic ZrO₂(-111)", "sort": "an etchant's dissociation", "process": "chemical etching, by neutral molecules or atoms in a vacuum, with no ions, light or solvent", "equation": "the surface + CH₃F(g) → CH₃ (on 1 O) + F (on 1 Zr)", "notation": "A star marks an atom that is bound to the rest of the solid, a dot a dangling bond, and (g) one molecule or atom in the gas.", "surface": "bare monoclinic ZrO₂(-111).", "molecules": ["CH₃F, fluoromethane"], "series": [{"series": "A molecule breaks one of its bonds on a bare surface (the surface: bare monoclinic ZrO₂(-111))", "what_changes": "the etchant", "here": "CH₃F"}, {"series": "A molecule breaks one of its bonds on a bare surface (the etchant: CH₃F)", "what_changes": "the surface and its site", "here": "bare monoclinic ZrO₂(-111)"}], "method": {"slab": "The slab was cut from the bulk crystal, with 3 trilayers, of which the lowest is held. Its back is bare and relaxed. For this record DFT relaxed all but the 36 held atoms of the slab's 108 (Zr₃₆O₇₂), in a periodic cell of 11.97 by 12.18 Å at 114° (1.33 nm²) that is 25 Å high.", "dft": "Plane-wave PAW DFT, with a cutoff of 570 eV (around which the plane waves fade out), the Γ point alone, Gaussian smearing of 0.01 eV and a dipole correction. Each gas is one molecule in a box, at the same cutoff. Structures were converged on r²SCAN+rVV10's own forces, to 0.03 eV/Å unless a doubt says otherwise, by our optimiser, in which a learned potential only chooses the next point. Each energy is then a single point with a search for lower electronic states, magnetic ones included. The values in HSE06-D3(BJ), rev-vdW-DF2, RPBE and ωB97M-V are such single points on r²SCAN+rVV10's structures, and not those methods' own minima or saddles. RPBE has no dispersion term, so can put a state that dispersion binds, as it does a large adsorbed molecule, far too high.", "search": "Paths were searched with the potential PET-MAD (PET-MAD-S 1.6, learned from r²SCAN without spin), with D3(BJ) added. From 15 choices of reacting atoms it relaxed 112 poses with the bonds half made, tried to climb from 16 of them to saddles, and drove the bonds from 10 other starts, and found 24 paths, repeats included. 7 of the lowest paths were then tried in DFT. The record gives one that runs downhill from the gas if there is one, and otherwise the lowest, preferring those without side reactions. Each saddle has a negative curvature in DFT, and was followed down on both sides. A lower path, or another reaction altogether, may exist. Any barrier between the gas and the path's start wasn't searched for in DFT. Beside those counts, a second search from 40 new starts, with another learned potential, offered DFT two further paths. The lowest product was sought from poses of the whole gas, and then by 639 relaxations in another learned potential, with the fragments set down at random sites or as in like cases' products. DFT relaxed 5 of the forms that those searches gave. The times that are listed leave out those searches' runs on the potentials.", "zero_point_terms": "They are harmonic, from the vibrations of 15 atoms at and around the reacting bonds, with all the others held.", "warnings": "The optimiser's points go through the program's interface for dynamics, which can warn of a trajectory's energy whenever the search jumps to an unrelated structure. A real change of electronic state at a given structure shows against its single point, and is then listed as a doubt."}, "known_errors": ["This sort of step hasn't been checked against measurements. Where 17 saddles from the same search were set against experiments, mostly for small molecules on silicon and metals, r²SCAN+rVV10's energy from the gas was off by 0.38 eV on average (70% of their mean size), and too low in 16.", "In a random 44 steps with a whole barrier, a harder search from another seed moved that by a mean 0.04 eV (3%), and lowered no highest saddle by over 0.05 eV, but in two it found only a barrier 0.3 or 0.5 eV (5 or 48%) higher. Of eight with a partial or stray path, it lowered one by 1.05 eV (75% of those barriers' mean). Of 11 with no barrier, it gave a saddle in one. ", "Energies are electronic ones, extrapolated to no smearing, with no zero-point, thermal or entropy terms and no spin–orbit coupling. They hold for this slab and coverage, and the slab's size wasn't varied for this case.", "The usual search tries only some starts, at nearby pairs of sites, so for a dissociation it can miss a much easier route, such as an attack from another side or by a farther atom."], "reacting_bonds": {"mechanism_searched": "One C–F bond parts. The halves were drawn towards open atoms of the surface, but are free to end anywhere, or to part further.", "site_and_mechanism": "with F drawn to Zr and C to O", "bonds_to_break": ["F113–C109"], "pairs_that_the_search_drew_together": ["Zr91–F113", "O108–C109"]}, "outcome": "One saddle was found on the path. The lowest product found with no other bond of the gas parted is CH₃ (on 1 O) + F (on 2 Zr).", "values": [{"quantity": "barrier", "definition": "The energy of the saddle less that of the path's start.", "eV": {"r²SCAN+rVV10": 1.48, "HSE06-D3(BJ)": 1.67, "rev-vdW-DF2": 1.41, "RPBE": 1.65, "ωB97M-V": 1.64}, "agreement": "The slab's 4 methods with dispersion span 0.26 eV, or 18% of r²SCAN+rVV10's value.", "zero_point_term_to_add_eV": {"r²SCAN+rVV10": -0.04}}, {"quantity": "saddle's energy from the gas", "definition": "The energy of the saddle less that of the reactants apart. It's negative where the saddle lies below the gas's level.", "eV": {"r²SCAN+rVV10": 0.74, "HSE06-D3(BJ)": 1.0, "rev-vdW-DF2": 0.81, "RPBE": 1.54, "ωB97M-V": 0.88}, "agreement": "The slab's 4 methods with dispersion agree on the sign, and span 0.26 eV, or 35% of r²SCAN+rVV10's value. RPBE, without dispersion, has the same sign as r²SCAN+rVV10.", "zero_point_term_to_add_eV": {"r²SCAN+rVV10": 0.01}}, {"quantity": "reverse barrier", "definition": "The energy of the saddle less that of the path's end.", "eV": {"r²SCAN+rVV10": 2.68, "HSE06-D3(BJ)": 2.93, "rev-vdW-DF2": 2.56, "RPBE": 2.73, "ωB97M-V": 2.89}, "agreement": "The slab's 4 methods with dispersion span 0.37 eV, or 14% of r²SCAN+rVV10's value.", "zero_point_term_to_add_eV": {"r²SCAN+rVV10": -0.03}}, {"quantity": "adsorption energy", "definition": "The energy of the path's start less that of the reactants apart. It's negative where the gas binds, before it reacts. Only places near the reacting sites were searched.", "eV": {"r²SCAN+rVV10": -0.74, "HSE06-D3(BJ)": -0.67, "rev-vdW-DF2": -0.6, "RPBE": -0.11, "ωB97M-V": -0.76}, "agreement": "The slab's 4 methods with dispersion agree on the sign, and span 0.16 eV, or 22% of r²SCAN+rVV10's value. RPBE, without dispersion, has the same sign as r²SCAN+rVV10.", "zero_point_term_to_add_eV": {"r²SCAN+rVV10": 0.05}}, {"quantity": "reaction energy", "definition": "The energy of the path's end less that of the reactants apart. It's negative where the step releases energy. The product is the minimum in which this path ends, and may not be the lowest.", "eV": {"r²SCAN+rVV10": -1.95, "HSE06-D3(BJ)": -1.93, "rev-vdW-DF2": -1.76, "RPBE": -1.18, "ωB97M-V": -2.01}, "agreement": "The slab's 4 methods with dispersion agree on the sign, and span 0.25 eV, or 13% of r²SCAN+rVV10's value. RPBE, without dispersion, has the same sign as r²SCAN+rVV10.", "zero_point_term_to_add_eV": {"r²SCAN+rVV10": 0.04}}, {"quantity": "reaction energy to the lowest product found", "definition": "The energy of the same bond's splitting, to the lowest product of a separate search over sites and conformers, which a learned potential proposed and DFT relaxed. No path to that product was calculated. This case's series take this value. In it C109 is bonded to H110, H112, H111 and O107; F113 is bonded to Zr90 and Zr82.", "eV": {"r²SCAN+rVV10": -2.21, "HSE06-D3(BJ)": -2.08, "rev-vdW-DF2": -1.96, "RPBE": -1.17, "ωB97M-V": -2.27}, "agreement": "The slab's 4 methods with dispersion agree on the sign, and span 0.31 eV, or 14% of r²SCAN+rVV10's value. RPBE, without dispersion, has the same sign as r²SCAN+rVV10."}], "rate_constants": {"about": "log₁₀ of rates in s⁻¹ over one saddle at one site, by harmonic transition-state theory. Each takes its method's energies, and r²SCAN+rVV10's quantum vibrations of the atoms that the zero-point terms cover, with those under 50 cm⁻¹ raised to that. The spread is that of the methods with dispersion. It isn't the whole error, since tunnelling, other paths, anharmonic motion and the other atoms' entropy are left out. None is given where a barrier is too low for the theory, or from a molecule that the method binds by under 3kT. They haven't been checked against measurements, and aren't rates of growth or etching.", "tables": [{"of": "From the gas over the saddle. It's for a free site and an ideal gas at 1 Torr, and holds while adsorbed molecules mostly desorb again. None is given where they would mostly fill the site.", "rates": [{"celsius": 25, "log10_per_second": {"r²SCAN+rVV10": null, "HSE06-D3(BJ)": -16.1, "rev-vdW-DF2": -12.7, "RPBE": -25.2, "ωB97M-V": null}}, {"celsius": 250, "log10_per_second": {"r²SCAN+rVV10": -5.9, "HSE06-D3(BJ)": -8.5, "rev-vdW-DF2": -6.6, "RPBE": -13.7, "ωB97M-V": -7.3}, "spread_in_decades": 2.6}, {"celsius": 600, "log10_per_second": {"r²SCAN+rVV10": -2.7, "HSE06-D3(BJ)": -4.2, "rev-vdW-DF2": -3.1, "RPBE": -7.4, "ωB97M-V": -3.5}, "spread_in_decades": 1.5}]}, {"of": "From the path's start over the saddle. The molecule can desorb instead, so this doesn't rank gases by how readily they react.", "rates": [{"celsius": 25, "log10_per_second": {"r²SCAN+rVV10": -12.4, "HSE06-D3(BJ)": -15.7, "rev-vdW-DF2": -11.3, "RPBE": null, "ωB97M-V": -15.2}, "spread_in_decades": 4.4}, {"celsius": 250, "log10_per_second": {"r²SCAN+rVV10": -1.9, "HSE06-D3(BJ)": -3.8, "rev-vdW-DF2": -1.3, "RPBE": null, "ωB97M-V": -3.5}, "spread_in_decades": 2.5}, {"celsius": 600, "log10_per_second": {"r²SCAN+rVV10": 3.7, "HSE06-D3(BJ)": 2.6, "rev-vdW-DF2": 4.1, "RPBE": null, "ωB97M-V": 2.7}, "spread_in_decades": 1.5}]}, {"of": "Backwards from the path's end over the saddle.", "rates": [{"celsius": 25, "log10_per_second": {"r²SCAN+rVV10": -33.0, "HSE06-D3(BJ)": -37.2, "rev-vdW-DF2": -31.0, "RPBE": -33.7, "ωB97M-V": -36.4}, "spread_in_decades": 6.2}, {"celsius": 250, "log10_per_second": {"r²SCAN+rVV10": -13.6, "HSE06-D3(BJ)": -16.0, "rev-vdW-DF2": -12.5, "RPBE": -14.1, "ωB97M-V": -15.6}, "spread_in_decades": 3.5}, {"celsius": 600, "log10_per_second": {"r²SCAN+rVV10": -3.3, "HSE06-D3(BJ)": -4.7, "rev-vdW-DF2": -2.6, "RPBE": -3.6, "ωB97M-V": -4.5}, "spread_in_decades": 2.1}]}]}, "states": {"about": "All of these are r²SCAN+rVV10's, unless a key names another method. An atom's number is its place in the cell, and a bonded neighbour is any atom within about 1.3 times the sum of the covalent radii, which at a saddle can be a mere contact. Energies count from the surface before the step, with any arriving gas far away. An imaginary wavenumber is from DFT's curvature along a direction that the optimiser's model gave, so its size is a lower limit. Stiff vibrations are the harmonic ones above 1300 cm⁻¹, of the atoms around the reacting bonds alone. A slab's gap and edges are those of the whole thin slab at its k-points, surface states and underside included, so they aren't the material's own. Where a molecule has no bound empty level, its LUMO is a state of its box. The dipole is the whole cell's, and is positive where its positive end is on top.", "in_order": [{"state": "the surface before the step", "is": "a minimum", "bonded_neighbours_Å": {"Zr91": "O70 2.02, O103 2.08, O87 2.11, O94 2.17, O79 2.24, O101 2.24", "O108": "Zr84 1.98, Zr98 1.98"}, "bader_charges_e": {"Zr91": 2.65, "O108": -1.21}, "gap_eV": {"r²SCAN+rVV10": 4.17, "HSE06-D3(BJ)": 5.26}, "band_edges_from_the_vacuum_eV": {"r²SCAN+rVV10": {"highest_filled": -6.88, "lowest_empty": -2.71}, "HSE06-D3(BJ)": {"highest_filled": -7.57, "lowest_empty": -2.31}}, "dipole_e_Å": 0.0}, {"state": "the arriving gas", "is": "a molecule of CH₃F", "lengths_Å": {"F113–C109": 1.39}, "stiff_vibrations_per_cm": [1481, 1491, 1491, 3025, 3110, 3112], "bonded_neighbours_Å": {"C109": "H111 1.09, H112 1.09, H110 1.09, F113 1.39", "F113": "C109 1.39"}, "bader_charges_e": {"C109": 0.62, "F113": -0.67}, "homo_lumo_gap_eV": {"r²SCAN+rVV10": 8.36, "HSE06-D3(BJ)": 9.09}}, {"state": "the path's start", "is": "a minimum", "energy_eV": -0.74, "lengths_Å": {"F113–C109": 1.43, "Zr91–F113": 2.35, "O108–C109": 3.2}, "stiff_vibrations_per_cm": [1471, 1482, 1501, 3043, 3153, 3165], "bonded_neighbours_Å": {"Zr91": "O70 2.06, O103 2.08, O87 2.12, O94 2.17, O79 2.24, O101 2.29, F113 2.35", "O108": "Zr98 1.99, Zr84 1.99", "C109": "H112 1.09, H110 1.09, H111 1.09, F113 1.43", "F113": "C109 1.43, Zr91 2.35"}, "bader_charges_e": {"Zr91": 2.69, "O108": -1.24, "C109": 0.48, "F113": -0.69, "sum over the atoms from the gas": 0.0}, "gap_eV": {"r²SCAN+rVV10": 4.17, "HSE06-D3(BJ)": 5.26}, "dipole_e_Å": 0.35}, {"state": "the saddle", "is": "a saddle", "energy_eV": 0.74, "lengths_Å": {"F113–C109": 1.94, "Zr91–F113": 2.14, "O108–C109": 2.16}, "imaginary_wavenumber_per_cm": 585, "stiff_vibrations_per_cm": [1397, 1431, 3109, 3305, 3429], "bonded_neighbours_Å": {"Zr91": "O103 2.07, O94 2.15, O87 2.16, O70 2.16, O79 2.24, O101 2.39, F113 2.14", "O108": "Zr98 2.07, Zr84 2.07", "C109": "H111 1.06, H110 1.07, H112 1.09", "F113": "Zr91 2.14"}, "bader_charges_e": {"Zr91": 2.71, "O108": -1.19, "C109": 0.17, "F113": -0.68, "sum over the atoms from the gas": -0.13}, "gap_eV": {"r²SCAN+rVV10": 3.94, "HSE06-D3(BJ)": 5.04}, "dipole_e_Å": 0.14}, {"state": "the path's end", "is": "a minimum", "energy_eV": -1.95, "lengths_Å": {"F113–C109": 3.1, "Zr91–F113": 1.93, "O108–C109": 1.43}, "stiff_vibrations_per_cm": [1474, 1482, 1490, 2998, 3064, 3090], "bonded_neighbours_Å": {"Zr91": "F113 1.93, O103 2.11, O87 2.16, O94 2.16, O79 2.27, O70 2.28, O101 2.44", "O108": "C109 1.43, Zr84 2.17, Zr98 2.17", "C109": "H110 1.09, H112 1.09, H111 1.09, O108 1.43", "F113": "Zr91 1.93"}, "bader_charges_e": {"Zr91": 2.73, "O108": -1.25, "C109": 0.54, "F113": -0.72, "sum over the atoms from the gas": -0.13}, "gap_eV": {"r²SCAN+rVV10": 4.16, "HSE06-D3(BJ)": 5.25}, "dipole_e_Å": -0.04}]}, "structures": {"about": "Positions in Å of the reacting groups and the atoms that hold them, with the vacuum along +z. The minima and saddles are r²SCAN+rVV10's. The slab is periodic in its plane, so two bonded atoms may be printed a cell apart.", "the path's start": "O70 4.57 2.95 11.69; O79 2.48 3.76 12.89; Zr84 7.75 5.54 13.37; O87 6.54 3.87 13.68; Zr91 4.50 3.28 13.72; O94 5.75 1.52 13.84; Zr98 5.12 7.27 13.89; O101 3.89 5.42 14.30; O103 3.29 1.71 14.35; O108 6.65 6.38 14.81; C109 5.26 4.38 16.89; H110 4.36 4.93 17.15; H111 5.96 5.00 16.31; H112 5.72 3.92 17.76; F113 4.85 3.30 16.05", "the saddle": "O70 4.56 2.93 11.70; O79 2.49 3.76 12.95; Zr84 7.77 5.54 13.33; O87 6.54 3.88 13.61; Zr91 4.49 3.24 13.84; O94 5.75 1.51 13.83; Zr98 5.10 7.31 13.86; O101 3.87 5.51 14.30; O103 3.27 1.64 14.35; O108 6.66 6.39 14.85; C109 5.91 4.87 16.20; H110 5.03 5.30 15.78; H111 6.62 4.33 15.62; H112 6.12 5.03 17.25; F113 4.84 3.27 15.95", "the path's end": "O70 4.56 2.94 11.68; O79 2.52 3.78 12.98; Zr84 7.82 5.47 13.25; O87 6.57 3.89 13.63; Zr91 4.52 3.28 13.93; O94 5.76 1.51 13.84; Zr98 5.01 7.31 13.83; O101 3.86 5.60 14.34; O103 3.27 1.63 14.35; O108 6.67 6.36 14.86; C109 6.72 5.84 16.19; H110 5.71 5.64 16.55; H111 7.26 4.89 16.21; H112 7.23 6.55 16.85; F113 4.82 3.42 15.84"}, "run_times": ["search for the step's paths with the learned potential PET-MAD and D3(BJ) (113 atoms): 1,483 s on 16 vCPUs (AMD EPYC).", "starts for a second search with the learned potential PET-MAD and D3(BJ) (113 atoms): 493 s on 8 vCPUs (AMD EPYC).", "searches for saddles and their ends with a learned potential, and not DFT (113 atoms): 28 s on one shared H100.", "single points on a second search's paths with the learned potential PET-MAD and D3(BJ) (113 atoms): 104 s on 4 vCPUs (AMD EPYC).", "r²SCAN+rVV10 relaxation, with the learned potential PET-MAD choosing the steps, 9 runs (108 to 113 atoms): 49 to 204 s each on 16 vCPUs (AMD EPYC, AMD EPYC 9755, Intel Xeon, Intel Xeon Platinum 8488C).", "r²SCAN+rVV10 single point, with a search for lower electronic states, 12 runs (108 to 113 atoms): 77 to 238 s each on 16 vCPUs (AMD EPYC, AMD EPYC 9755, Intel Xeon, Intel Xeon 6975P-C, Intel Xeon Platinum 8488C).", "r²SCAN+rVV10 relaxation of a molecule in the DFT code, with the learned potential PET-MAD choosing the steps (5 atoms): 12 s on 8 vCPUs (AMD EPYC).", "r²SCAN+rVV10 single point of a molecule in the DFT code, with a search for lower electronic states (5 atoms): 22 s on 8 vCPUs (AMD EPYC).", "r²SCAN+rVV10 search for saddles and their ends in the DFT code, with the learned potential PET-MAD choosing the steps (113 atoms): 1,005 s on 16 vCPUs (AMD EPYC).", "rev-vdW-DF2 single point, with a search for lower electronic states, 2 runs (108 to 113 atoms): 56 to 83 s each on 16 vCPUs (AMD EPYC, Intel Xeon 6975P-C).", "RPBE single point, with a search for lower electronic states, 2 runs (108 to 113 atoms): 43 to 57 s each on 16 vCPUs (Intel Xeon, Intel Xeon 6975P-C).", "HSE06-D3(BJ) single point, with a search for lower electronic states (113 atoms): 19 s on one H100.", "ωB97M-V single point, with a search for lower electronic states, 2 runs (108 to 113 atoms): 42 to 54 s each on one H100.", "rev-vdW-DF2 single point of a molecule in the DFT code, with a search for lower electronic states (5 atoms): 15 s on 8 vCPUs (AMD EPYC).", "RPBE single point of a molecule in the DFT code, with a search for lower electronic states (5 atoms): 9 s on 8 vCPUs (AMD EPYC).", "HSE06-D3(BJ) single point of a molecule in the DFT code, with a search for lower electronic states (5 atoms): 16 s on 8 vCPUs (AMD EPYC).", "ωB97M-V single point of a molecule in the DFT code, with a search for lower electronic states (5 atoms): 39 s on 8 vCPUs (AMD EPYC).", "HSE06-D3(BJ) single point, with a search for lower electronic states (108 atoms): 18 s on one H200.", "rev-vdW-DF2 single points on 3 structures in the DFT code, with a search for lower electronic states (113 atoms): 288 s on 16 vCPUs (Intel Xeon).", "RPBE single points on 3 structures in the DFT code, with a search for lower electronic states (113 atoms): 99 s on 16 vCPUs (AMD EPYC).", "HSE06-D3(BJ) single points on 3 structures in the DFT code, with a search for lower electronic states (113 atoms): 46 s on one H200.", "ωB97M-V single points on 3 structures in the DFT code, with a search for lower electronic states (113 atoms): 129 s on one H200.", "r²SCAN+rVV10 force constants by finite differences in the DFT code, 4 runs (108 to 113 atoms): 393 to 1,091 s each on 16 vCPUs (AMD EPYC, Intel Xeon).", "r²SCAN+rVV10 force constants by finite differences in the DFT code (5 atoms): 70 s on 8 vCPUs (AMD EPYC)."]}